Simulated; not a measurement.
{"formula": "In3GaO6", "space_group": "Cmc2_1", "property": "piezoelectric response", "method": {"name": "r²SCAN, from the Berry phases and stresses of strained cells, the Born charges and the vibrations at Γ, at 0 K", "program": "dft", "known_error": "In our tests of r²SCAN on three crystals like wurtzite, d₃₃ was 2 to 20% from the measured one, and a soft crystal's coefficients, or those whose electrons' and atoms' parts largely cancel, can be much further off."}, "notes": ["The coefficients are the independent ones of one domain, in Voigt's notation, with x along a and y in the plane of a and b. e is for a held strain, and d for a free crystal. Both change sign in the inverted crystal.", "The remaining notes are on the crystal's structure and ground state.", "The gap of an oxide of Zn, Cd, In or tetravalent Sn in r²SCAN is often half the real one."], "caution": "The crystal's structure or ground state is in some doubt; see the notes after the results.", "structure": {"cell": {"a": 8.538, "b": 10.866, "c": 5.226}, "sites": [["In", "4a", 0, 0.1008, 0], ["In", "8b", 0.1937, 0.3929, 0.0565], ["Ga", "4a", 0, 0.3061, 0.5945], ["O", "4a", 0, 0.2938, 0.2469], ["O", "4a", 0, 0.4512, 0.7831], ["O", "8b", 0.1588, 0.2278, 0.7785], ["O", "8b", 0.1634, 0.0256, 0.2713]], "relaxed_in": "r²SCAN", "starting_structure": "a calculated one from the Alexandria database"}, "values": {"largest_longitudinal_e_C_per_m2": null, "largest_longitudinal_d_pC_per_N": null, "largest_shear_d_pC_per_N": null, "size_of_hydrostatic_d_pC_per_N": null, "largest_longitudinal_g_mV_m_per_N": null, "largest_thickness_coupling_k2_percent": null, "largest_shear_thickness_coupling_k2_percent": null, "largest_clamped_film_e31f_C_per_m2": null, "largest_harvesting_figure_GPa": null, "e_C_per_m2": null, "d_pC_per_N": null}, "ground_state": {"method": "r²SCAN", "program": "dft", "energy_above_hull_meV_per_atom": 83, "magnetic_order": "none"}, "notes_on_the_results": {"notes": ["No reliable coefficients were found. With the atoms free, the lowest eigenvalue of the elastic constants, which counts a shear's constant twice, is −185.9 GPa, and still −158.2 GPa with the vibrations and strains stiffened by their likely error, so in this method the structure is mechanically unstable. The lowest eigenvalue belongs to the strain ε₆, with x along a and y in the plane of a and b. What the strained cells gave in r²SCAN follows. Those numbers are for a cell that is held in this shape, and don't count as results. Elastic constants, with the atoms free and no field: C₁₁ = 291, C₁₂ = 61.3, C₁₃ = 86.4, C₂₂ = 181, C₂₃ = 60.6, C₃₃ = 349, C₄₄ = 46.9, C₅₅ = 51.2 and C₆₆ = −93.0 GPa. Piezoelectric stress coefficients, with x along a and y in the plane of a and b: e₁₅ = 0.10, e₂₄ = 0.09, e₃₁ = −0.55, e₃₂ = −0.87 and e₃₃ = −0.82 C/m².", "The remaining notes are on the crystal's structure and ground state.", "Another structure of this formula, one from Alexandria in space group R-3, lies 64 meV per atom below the crystal."]}, "run_times": {"this_property": ["r²SCAN DFPT Γ-point phonons, permittivity and Born charges with their ground state (20 atoms, 90 k-points, further k-points of its own for the field's response): 4.3 min on 16 vCPUs (AMD EPYC).", "r²SCAN single point with Berry-phase polarisation (20 atoms, 175 k-points): 1.8 min on 4 vCPUs (AMD EPYC).", "r²SCAN single point with Berry-phase polarisation, 6 runs (20 atoms, 175 k-points): 46 to 84 s each on 16 vCPUs (AMD EPYC), summing to 6.8 min.", "Together these used 3.1 vCPU-hours."]}}